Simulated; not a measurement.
{"formula": "V5W4Pd", "space_group": "P4/mmm", "property": "Bader charges", "method": {"name": "r²SCAN, with Bader's analysis of the density", "program": "our DFT code", "known_error": "In our tests on over 100 crystals, our DFT code's and VASP's mean charges of an element differed by 0.01 e in the median, and by about 0.3 e at most, in perchlorates, where our DFT code's match a calculation with all the electrons."}, "notes": ["Sites are numbered by element in the order of the structure's list, and are given only where an element's atoms differ by 0.05 e or more.", "A Bader charge is not an oxidation state: in a salt it's usually smaller, and in an alloy it also counts how the atoms share the space.", "Our own script averages the atoms' charges, and gives any maximum of the density on a bond between two like atoms of a non-metal or metalloid to those atoms.", "Electrons between the atoms, as in an electride, count as an atom's unless the density has a maximum there.", "The values leave out spin–orbit coupling.", "The remaining notes are on the crystal's structure and ground state.", "r²SCAN can give a metal moments that are too large, or that the real one lacks, and can choose the wrong order."], "caution": "The crystal's structure or ground state is in some doubt; see the notes after the results.", "values": {"mean_charges_e": {"V": 0.8, "W": -0.73, "Pd": -1.09}, "charges_of_unlike_sites_e": {"V1": 0.74, "V2": 0.76, "V3": 0.88}, "mean_basin_volumes_Å3": {"V": 10.2, "W": 18.7, "Pd": 18.8}}, "structure": {"cell": {"a": 3.074, "c": 15.307}, "sites": [["V", "1a", 0, 0, 0], ["V", "2g", 0, 0, 0.2006], ["V", "2g", 0, 0, 0.3955], ["W", "2h", 0.5, 0.5, 0.0997], ["W", "2h", 0.5, 0.5, 0.3007], ["Pd", "1d", 0.5, 0.5, 0.5]], "relaxed_in": "r²SCAN", "starting_structure": "a calculated one from the Alexandria database"}, "ground_state": {"method": "r²SCAN", "program": "our DFT code", "energy_above_hull_meV_per_atom": 44, "magnetic_order": "ferromagnetic", "kind_of_order_is_decided_in_this_method": false}, "notes_on_the_results": {"notes": ["The remaining notes are on the crystal's structure and ground state.", "The magnetic order is undecided, since the lowest states are too close to rank with confidence."]}, "run_times": {"this_property": ["Our DFT code, r²SCAN single point with Bader charges (10 atoms, 676 k-points, spin-polarised): 25 s on 16 vCPUs (AMD EPYC)."]}}